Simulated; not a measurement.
{"material": "amorphous Hf₆₀La₃₃Sc₇ oxide", "family": "amorphous high-κ oxides", "design": {"base": "Hf", "second": "La", "second_percent": 33, "third": "Sc", "third_percent": 7, "fourth": null, "fourth_percent": 0, "nitrogen": 0}, "nominal_atomic_percent": {"Hf": 21.43, "La": 11.79, "O": 64.29, "Sc": 2.5}, "method": "One cell of this glass, which learned potentials quenched from the melt and DFT then relaxed. One cell's values scatter about the glass's. Springs kept the hot anions from pairing. So fast a quench leaves more disorder than a real glass has, and the composition may really crystallise or unmix. VASP then calculated the cells in r²SCAN+rVV10 at one k-point, without spin. A cell counts as relaxed if no force is over 0.15 eV/Å. A learned potential proposes how the ions follow a strain or a field, and directions in which it slides are pinned. That can leave one cell's modulus a fifth too high. The moduli are Voigt's averages, an upper bound. Neighbours are counted within 1.32 times the cation's usual distance to its three nearest anions, and their means are over the cations. The mean bond length averages each kind of bond's median. The formation energy is from the elements' crystals and molecules, whose runs had their own cutoff and k-meshes, with no correction. The electrons' responses are plain r²SCAN's. The spectrum is of independent electrons on a finer mesh, with the empty bands raised by HSE06's shift. Tauc's line is fitted where α is 30,000 to 200,000 per cm, and no gap is given where it ends well below the cells' lowest transitions. The index is at 633 nm, from ε∞ in a finite field, with that spectrum's dispersion.", "check_against_measurements": {"summary": "Against measurements on dense films and bulk glasses of oxides and oxynitrides, this method's mean error, and its root-mean-square error in a change, were: density 1% low and 5% (45 cases); Young's modulus 18% low and 21% (29 cases); index 1% high and 3% (34 cases); dielectric constant κ 3% low and 37% (76 cases); Tauc gap 13% low and 23% (31 cases, and 1 with no value). Over amorphous materials of all sorts, they were 1% high and 2% for 50 bond lengths, and 1% high and 13% for 53 coordination numbers. No formation energy or thermal conductivity was compared.", "properties": {"density": {"bar": "met", "least_change_taken_as_resolved": "12%"}, "Young's modulus": {"bar": "missed, with an error in a change of 21% (23% among films), against a bar of 11% and 64% for predicting no change", "least_change_taken_as_resolved": "26%"}, "refractive index": {"bar": "missed, with an error in a change of 4.1% among films, against a bar of 3.5% and 19% for predicting no change", "least_change_taken_as_resolved": "7%"}, "dielectric constant κ": {"bar": "missed, with an error in a change of 37% (45% among films), against a bar of 15% and 90% for predicting no change", "least_change_taken_as_resolved": "57%"}, "Tauc gap": {"bar": "missed, with an error in a change of 23%, against a bar of 9% and 39% for predicting no change", "least_change_taken_as_resolved": "26%"}, "mean bond length": {"bar": "missed, with an error in a change of 2.7% among films, against a bar of 2% and 22% for predicting no change", "least_change_taken_as_resolved": "4%"}, "mean coordination number": {"bar": "missed, with an error in a change of 13% (15% among films), against a bar of 10% and 69% for predicting no change", "least_change_taken_as_resolved": "17%"}}}, "known_limit": "In the comparison with measurements, five of nine films with much La or Zr had a calculated κ of 1.6 to 1.8 times the measured one, though two of LaLuO₃ had a third too little. So a rise in κ that comes from adding either may not be real.", "atoms_in_the_cell": {"Hf": 22, "La": 12, "O": 65, "Sc": 2}, "density_g_per_cm3": 7.747, "youngs_modulus_gpa": 120.988, "mean_coordination": 6.222, "mean_bond_length_angstrom": 2.24, "formation_energy_ev_per_atom": -3.746, "static_dielectric_constant": 19.664, "refractive_index": 2.046, "tauc_gap_ev": 5.369, "bulk_modulus_gpa": 118.441, "shear_modulus_gpa": 45.493, "electronic_dielectric_constant": 4.065, "hse06_gap_between_levels_at_gamma_ev": 4.996, "failures": [], "structure_from_the_learned_potential": {"cubic_cell_side_angstrom": 11.315, "positions_angstrom": {"Hf": [[0.84, 8.949, 10.64], [4.333, 9.88, 2.457], [1.284, 9.132, 7.445], [1.295, 5.295, 4.196], [4.1, 7.148, 5.351], [7.319, 4.535, 5.743], [3.098, 7.101, 1.782], [0.443, 4.052, 9.171], [1.241, 0.972, 8.341], [3.28, 6.561, 9.311], [10.148, 11.225, 5.061], [4.48, 0.833, 9.905], [0.046, 5.856, 1.225], [5.799, 1.253, 1.298], [8.656, 4.643, 10.761], [10.629, 2.838, 5.92], [5.915, 3.786, 9.517], [1.952, 1.599, 3.79], [8.442, 1.3, 10.782], [5.062, 1.266, 4.386], [4.334, 10.079, 6.952], [9.559, 6.396, 4.106]], "La": [[6.717, 6.493, 1.915], [9.503, 9.239, 1.389], [3.168, 3.966, 0.633], [3.587, 3.938, 7.13], [8.874, 3.135, 2.515], [6.052, 9.219, 10.654], [7.361, 1.419, 7.372], [6.492, 6.887, 7.979], [9.445, 9.682, 8.485], [7.154, 9.491, 4.632], [0.464, 1.146, 0.378], [0.978, 9.002, 3.886]], "O": [[4.02, 6.356, 7.271], [7.408, 4.41, 1.125], [9.714, 0.031, 0.251], [0.606, 0.17, 3.874], [8.064, 7.615, 3.612], [11.126, 1.137, 6.724], [4.494, 11.063, 0.706], [11.281, 6.407, 5.286], [4.979, 2.534, 11.122], [9.997, 5.121, 9.214], [5.699, 5.734, 5.035], [1.926, 2.237, 1.972], [4.487, 5.51, 2.39], [11.07, 7.887, 7.833], [0.792, 4.415, 11.197], [10.713, 4.938, 3.059], [1.845, 5.319, 2.251], [5.003, 7.593, 9.487], [5.537, 8.515, 6.433], [10.783, 7.503, 2.787], [9.49, 6.038, 0.655], [0.793, 10.266, 0.721], [5.136, 2.059, 8.457], [8.664, 6.167, 6.203], [2.465, 7.129, 3.958], [0.013, 9.768, 5.968], [4.073, 4.563, 9.463], [11.195, 4.308, 7.094], [7.556, 8.621, 8.926], [1.667, 5.52, 8.641], [2.505, 0.949, 10.03], [6.506, 0.484, 10.702], [4.778, 8.189, 1.289], [6.252, 4.336, 7.531], [5.514, 0.059, 5.963], [9.722, 1.799, 4.398], [3.326, 6.183, 0.003], [8.474, 10.859, 6.205], [0.508, 10.378, 8.951], [1.196, 7.416, 0.653], [8.602, 0.461, 8.933], [3.152, 5.058, 5.046], [3.527, 2.447, 4.936], [2.505, 10.996, 7.271], [9.353, 10.111, 3.667], [2.576, 9.071, 2.275], [2.866, 8.684, 6.186], [6.957, 5.472, 9.972], [8.168, 4.89, 3.904], [2.239, 8.351, 9.161], [4.941, 8.598, 3.94], [9.599, 2.933, 0.257], [5.975, 11.241, 3.045], [10.271, 8.646, 10.526], [7.755, 2.939, 9.664], [4.862, 10.51, 8.789], [7.466, 8.489, 0.957], [8.676, 3.191, 6.454], [6.192, 2.936, 4.992], [0.922, 3.26, 4.652], [4.951, 2.527, 2.642], [11.283, 2.018, 9.55], [3.439, 0.116, 3.707], [7.707, 1.447, 1.469], [1.883, 2.821, 8.023]], "Sc": [[4.685, 4.242, 3.936], [10.418, 6.118, 7.322]]}}, "structure_relaxed_by_dft": {"cubic_cell_side_angstrom": 11.295, "positions_angstrom": {"Hf": [[0.835, 8.92, 10.606], [4.33, 9.861, 2.422], [1.301, 9.13, 7.43], [1.289, 5.296, 4.192], [4.089, 7.132, 5.319], [7.306, 4.509, 5.742], [3.086, 7.086, 1.774], [0.441, 4.033, 9.163], [1.226, 0.976, 8.329], [3.269, 6.541, 9.284], [10.128, 11.214, 5.058], [4.464, 0.832, 9.896], [0.055, 5.817, 1.224], [5.798, 1.249, 1.291], [8.631, 4.651, 10.743], [10.606, 2.841, 5.896], [5.899, 3.787, 9.511], [1.963, 1.607, 3.796], [8.449, 1.308, 10.771], [5.058, 1.257, 4.369], [4.33, 10.06, 6.938], [9.546, 6.37, 4.13]], "La": [[6.7, 6.508, 1.925], [9.512, 9.179, 1.399], [3.168, 3.95, 0.632], [3.589, 3.925, 7.111], [8.867, 3.149, 2.512], [6.046, 9.202, 10.615], [7.328, 1.412, 7.374], [6.475, 6.874, 7.936], [9.436, 9.673, 8.448], [7.139, 9.48, 4.609], [0.482, 1.121, 0.385], [0.965, 9.026, 3.861]], "O": [[4.002, 6.349, 7.247], [7.364, 4.42, 1.109], [9.698, 0.021, 0.274], [0.606, 0.191, 3.878], [8.075, 7.606, 3.618], [11.111, 1.147, 6.712], [4.474, 11.051, 0.683], [11.256, 6.359, 5.324], [4.979, 2.539, 11.1], [9.988, 5.128, 9.228], [5.696, 5.716, 5.022], [1.93, 2.243, 1.972], [4.473, 5.506, 2.384], [11.062, 7.892, 7.824], [0.812, 4.39, 11.185], [10.695, 4.911, 3.068], [1.842, 5.308, 2.248], [4.984, 7.578, 9.456], [5.527, 8.505, 6.383], [10.807, 7.458, 2.813], [9.464, 6.031, 0.688], [0.801, 10.218, 0.735], [5.116, 2.063, 8.439], [8.645, 6.143, 6.221], [2.442, 7.12, 3.949], [0.014, 9.768, 5.97], [4.05, 4.557, 9.449], [11.144, 4.267, 7.119], [7.541, 8.612, 8.882], [1.627, 5.536, 8.606], [2.488, 0.97, 10.031], [6.499, 0.489, 10.687], [4.759, 8.177, 1.242], [6.228, 4.325, 7.516], [5.505, 0.061, 5.952], [9.686, 1.805, 4.38], [3.302, 6.172, 11.289], [8.452, 10.829, 6.192], [0.511, 10.368, 8.948], [1.176, 7.388, 0.642], [8.583, 0.455, 8.925], [3.157, 5.053, 5.017], [3.532, 2.441, 4.942], [2.503, 10.987, 7.26], [9.379, 10.072, 3.662], [2.576, 9.048, 2.267], [2.86, 8.675, 6.157], [6.94, 5.478, 9.94], [8.153, 4.88, 3.905], [2.243, 8.341, 9.14], [4.941, 8.542, 3.885], [9.593, 2.953, 0.258], [5.969, 11.211, 3.026], [10.247, 8.618, 10.494], [7.738, 2.941, 9.66], [4.855, 10.498, 8.773], [7.445, 8.518, 0.981], [8.649, 3.167, 6.45], [6.203, 2.91, 4.972], [0.939, 3.263, 4.657], [4.937, 2.525, 2.629], [11.237, 2.004, 9.54], [3.435, 0.111, 3.689], [7.702, 1.468, 1.466], [1.881, 2.823, 8.027]], "Sc": [[4.687, 4.233, 3.92], [10.421, 6.11, 7.347]]}}, "run_times": ["melt and quench on the learned potential PET-MAD-S 1.6 (with VASP's single points, to correct its pressure), 6 runs (98 to 101 atoms): 8,940 to 13,929 s each on 4 vCPUs (AMD EPYC).", "r²SCAN+rVV10 relaxation in VASP, 6 runs (98 to 101 atoms): 363 to 12,028 s each on 16 vCPUs (AMD EPYC, Intel Xeon).", "r²SCAN response to a field in VASP, 4 runs (98 to 101 atoms): 2,256 to 3,784 s each on 16 vCPUs (AMD EPYC, Intel Xeon).", "r²SCAN+rVV10 force constants in VASP, 4 runs (98 to 101 atoms): 871 to 2,076 s each on 16 vCPUs (AMD EPYC, Intel Xeon).", "r²SCAN+rVV10 elastic constants in VASP, 6 runs (98 to 101 atoms): 1,304 to 4,141 s each on 16 vCPUs (AMD EPYC, Intel Xeon).", "HSE06 levels in VASP, 4 runs (98 to 101 atoms): 256 to 661 s each on 16 vCPUs (AMD EPYC, Intel Xeon).", "r²SCAN optical spectrum in VASP, 4 runs (98 to 101 atoms): 968 to 1,320 s each on 16 vCPUs (AMD EPYC)."]}